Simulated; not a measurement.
{"formula": "V2O5", "space_group": "Pmmn", "property": "point defect", "of": {"defect": "S on O's site", "site": ["O", "4e", 0.25, 0.1032, 0.4852]}, "method": {"name": "HSE06 supercell at one k-point, with the atoms held where r²SCAN+rVV10 left them after a search in PBEsol, and corrected for its size", "program": "VASP 6.6.1, with our DFT code for the band gap and the permittivities, and pydefect 0.10.1 for the correction", "known_error": "This sort of defect wasn't checked systematically, but donors' levels deeper than 0.1 eV were 0.3 eV from measured ones on average, and anion vacancies' 0.5 eV."}, "notes": ["Charges from +4 to −2 were calculated, in a supercell of 112 atoms whose images lie 11.0 Å apart. There, at one mean-value k-point, away from Γ, VASP relaxed 26 defect structures with PBEsol, and then, with r²SCAN+rVV10, the best at each charge that the defect held. A relaxation stops, often at its first step in the second functional, once it is predicted to gain under 4 meV more in the first or 8 meV in the second, and that gain is counted. One that runs out of steps may have up to 50 meV left. The size correction (after Kumagai and Oba) uses a static permittivity of 5 to 27 by axis. Of three sites it is on the one that is lowest at a charge of 0, by 0.49 and 0.70 eV in PBEsol. Its other charges were started only there, and on another site its levels may differ.", "VASP then ran HSE06 on six of the defect's structures and on the perfect cell, with the atoms held. Those are the states that were stable in r²SCAN or might become so, and the hybrid hasn't tested any other charge. The valence-band top is the perfect cell's highest level, moved by r²SCAN's step from its k-point to the true top, and the gap of 3.3 eV is HSE06's by our DFT code.", "In such a compound of V, HSE06's gap may be too wide as well as too narrow, and the levels' depths err with it.", "The remaining notes are on the crystal's structure and ground state.", "A real form can lie above another if it is made at high pressure or temperature. DFT can also misrank two forms, as r²SCAN puts rutile above anatase, and hcp Co above bcc.", "In our tests on thirteen oxides of pentavalent V, the gap in r²SCAN was from 13% narrower than the measured one to 30% wider, and more often wider."], "caution": "Some of these results are doubtful; see the notes after them.", "structure": {"origin_choice": 2, "cell": {"a": 3.535, "b": 11.564, "c": 4.222}, "sites": [["V", "4e", 0.25, 0.1018, 0.1118], ["O", "2a", 0.25, 0.25, 1.0064], ["O", "4e", 0.25, 0.1032, 0.4852], ["O", "4e", 0.25, 0.5687, 0.9962]], "relaxed_in": "r²SCAN+rVV10", "starting_structure": "a measured one from the Crystallography Open Database"}, "values": {"host_band_gap_eV": 3.26, "stable_charges": [4, 0], "further_charges_may_be_stable": true, "transition_levels": [{"charges": "+4/0", "above_valence_band_eV": 2.32, "below_conduction_band_eV": 0.94}]}, "ground_state": {"method": "r²SCAN+rVV10", "program": "our DFT code", "energy_above_hull_meV_per_atom": 13, "magnetic_order": "none"}, "notes_on_the_results": {"notes": ["As the Fermi level rises through the gap, the defect's charge goes from +4 to 0. (+4/0) lies 2.32 eV above the valence-band top and 0.94 eV below the conduction-band bottom. It takes more than one electron at once (negative U), and there the charge +3 lies 0.25 eV higher, +2 lies 0.05 eV higher and +1 lies 0.63 eV higher. No negative state was found to be stable in the gap.", "Counting from the valence-band top, the study from r²SCAN+rVV10's energies, in the same gap, has (+4/+2) at 2.17 eV; (+2/0) at 2.33 eV.", "At a charge of 0, it has 1 V at 2.00 Å, where O had 1 V at 1.58 Å, and lies 0.3 Å off the site. At a charge of +4, it has 2 O at 1.54 to 1.65 Å, where O had 1 V at 1.58 Å (of which 1 V is now 3.58 Å away), and lies 2.0 Å off the site, and one V atom has moved 1.0 Å away from the defect's site.", "At a charge of +4, HSE06 leaves a force of 1.5 eV/Å, net of any in the perfect cell, on an atom, so that state might gain up to some tenths of an eV by relaxing.", "No charge more positive than +4 was calculated, though it may reach one, so a level may be missing. At a charge of +4 it has moved so far that it is really an interstitial beside a vacancy. An electron that might trap itself beside it wasn't sought. Only the nearest neighbours are listed, so longer bonds may be left out.", "The remaining notes are on the crystal's structure and ground state.", "The crystal lies 13 meV per atom above another structure of this formula, one from our own calculations in space group P4/n."]}, "run_times": {"this_property": ["Our DFT code, r²SCAN single point, 2 runs (14 atoms): 7 s (48 k-points) and 10 s (224 k-points) on 4 vCPUs.", "Our DFT code, r²SCAN single point with band energies (14 atoms, 48 k-points, bands at 97 k-points): 6 s on 16 vCPUs (AMD EPYC).", "Our DFT code, r²SCAN single point with band energies, 3 runs (14 atoms): from 6 s (48 k-points, bands at 8 k-points) to 9 s (48 k-points, bands at 31 k-points) on 4 vCPUs (Intel Xeon), summing to 23 s.", "Our DFT code, HSE06 single point with band energies (14 atoms, 64 k-points, bands at 3 k-points): 33 s on 16 vCPUs (AMD EPYC).", "Our DFT code, r²SCAN DFPT Γ-point phonons, permittivity and Born charges with their ground state (14 atoms, 100 k-points, further k-points of its own for the field's response): 23 s on 16 vCPUs (AMD EPYC).", "pydefect, finite-size charge corrections, 36 runs: 3 to 7 s each on 4 vCPUs, summing to 2.0 min.", "Its runs, timed or not, include those on the perfect crystal, and the semilocal search for the defect's structures."]}}